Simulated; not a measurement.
{"subject": "Diffusion of one C adatom on Zr(0001)", "series": ["Adatoms on Zr(0001), in which the adatom changes", "C adatoms on metals' close-packed faces, in which the substrate's metal changes"], "substrate": "The cell has Zr₆₄ and one adatom, in 12.74 × 12.74 Å at 60°, and is 22.8 Å high. It was cut from the hcp crystal (a = 3.185 Å in PBEsol, and r²SCAN+rVV10's c/a of 1.589), with close-packed rows along x, and its lowest 32 atoms are held. The clean slab was relaxed in each semilocal method, also from one random shake, which found nothing lower by over 0.02 eV. No other reconstruction was tried, whatever the real face does.", "method": {"PBEsol": "Plane-wave PAW in the DFT code, with a cutoff of 420 eV (the middle of a smooth one), 3 × 3 k-points centred on Γ, Gaussian smearing of 0.15 eV extrapolated to zero, and a dipole correction. Sites and saddles were run without spin, unless a test of each found a lower magnetic state. Each site and saddle is converged to 0.03 eV/Å on DFT's own forces, and each saddle's DFT curvature along its path is negative or nearly zero, unless a doubt says otherwise. Forces had an SCF tolerance of 1e-6 eV an atom, which is looser than the default. Each energy had the default, and the program's search for lower electronic states. In a magnetic slab that search keeps the order of the slab's moments.", "r²SCAN+rVV10": "Converged in the same way at its own lattice constant (+1.5%), with a cutoff of 450 eV. Its points began at PBEsol's, and it had no search of its own for other sites or paths.", "RPBE": "Converged in the same way at its own lattice constant (+2.4%), with a cutoff of 420 eV. PBEsol's points didn't give its barriers, so it had a search of its own, from those paths.", "search": "The learned potential PET-MAD-S v1.6.0, corrected to this case's 23 PBEsol points, proposed the structures. From 6 unlike places it found 3 sites and traced 4 paths between sites. Exchange with the surface's atoms isn't covered. Every energy here is DFT's, but which sites a saddle joins, and the stability of each point in other directions, rest on that corrected potential.", "left_out": "The energies have no zero-point or thermal part, and no spin–orbit coupling. The cell is neutral, and the surface has no defects but those named."}, "known_errors": ["Against 87 measured barriers on flat faces, mostly of metals, r²SCAN+rVV10's median error is 26% (0.08 eV), more often too high than too low, which misses our mark of 20%. Between cases that share an adatom or a substrate and differ by over 0.1 eV, it has the right order in 169 of 186 pairs, with a mean error of 47% of the mean difference. The measurements have errors too, and those of different laboratories sometimes differ severalfold. On the 67 that all three have, the median errors are 25% in r²SCAN+rVV10, 26% in PBEsol and 19% in RPBE.", "Against 26 measured adsorption energies of metal atoms, nearly all on metals, r²SCAN+rVV10's median error is 26% (0.53 eV; always guessing the measured median gives 15%), and it binds too strongly in 21. That misses our mark of 10%.", "A harder search from other starts, begun on another potential, was made for 24 random cases of this sort. It changed none of 31 barriers by over 0.03 eV, and 2 more had a value in only one of the searches. Rearranged structures are only met by chance, and it met one over 0.1 eV below the usual search's lowest in 1 of those cases. In one its lowest site was 1.6 eV (20%) higher.", "In 15 random cases on flat metals, two more layers with a finer k-mesh and more vacuum changed barriers by a mean of 0.01 eV (2% of their mean size) and at most 0.03 eV, and adsorption energies by a mean of 0.04 eV (1% or less of their mean size) and at most 0.14 eV. In 1 case the larger cell gave no barrier. In one more the two cells' lowest sites were unlike structures, 2.8 eV apart.", "In 11 random cases on flat metals, a wider cell changed barriers by a mean of 0.01 eV (3% of their mean size) and at most 0.07 eV, and adsorption energies by a mean of 0.04 eV (1% of their mean size) and at most 0.11 eV. In one more the two cells' lowest sites were unlike structures, 1.1 eV apart."], "meanings": "An adsorption energy is from the clean slab and the free atom, and is negative where the atom binds. A barrier for hopping is the highest saddle on the lowest route that was found from the adatom's lowest site to a copy of it, less that site's energy. A structure counts as rearranged, and not as a site, if an atom of the slab has left its place, or if the adatom lies over 2 Å below where it would touch the slab from above (by covalent radii).", "doubts": ["Some of these results are doubtful; see the notes after them."], "energies_eV": {"barrier for hopping, in the easiest direction": {"PBEsol": 0.756, "r²SCAN+rVV10": 0.743, "RPBE": 0.733}, "adsorption energy": {"PBEsol": -8.794, "r²SCAN+rVV10": -8.139, "RPBE": -7.839}, "adsorption energy in the rearranged structure": {"PBEsol": -9.864}}, "agreement_between_methods": ["The barrier for hopping spans 0.023 eV among these 3 methods, or 3% of their mean size.", "The adsorption energy spans 0.955 eV among these 3 methods, or 12% of their mean size.", "They agree on the sign of each energy that more than one of them gives."], "routes_in_PBEsol": {"barrier for hopping, in the easiest direction": "Routes of this height span the whole plane. On the corrected potential one of them has 4 moves, of 0.7, 0.7, 1.5 and 1.5 Å, and advances by (1.6, 2.8) Å."}, "sites_and_saddles_in_PBEsol": {"lowest site": {"place": "0.3 Å from a bridge", "nearest_neighbours_A": "1 Zr at 2.11, 1 Zr at 2.12, 1 Zr at 2.23, 2 Zr at 2.39", "height_over_the_clean_slab's_outermost_atom_A": 0.21, "most_displaced_atom_of_the_slab": "Zr, by 0.66 Å", "adatom's_Hirshfeld_moment_muB": 0.0, "change_in_the_work_function_eV": -0.09, "atoms_around_the_adatom_A": "C 0.00 0.00 0.00; Zr 2.09 -0.28 0.03; Zr -2.10 -0.31 -0.07; Zr 0.01 2.23 -0.02; Zr 0.01 -2.37 -0.31; Zr 0.01 0.35 -2.37; Zr 1.75 -2.14 -2.67; Zr -1.69 -2.16 -2.69; Zr 3.27 2.54 -0.28; Zr -3.27 2.57 -0.28"}, "saddle of the hop": {"energy_over_the_lowest_site_eV": 0.756, "place": "0.3 Å from a bridge", "nearest_neighbours_A": "2 Zr at 2.10, 1 Zr at 2.21", "height_over_the_clean_slab's_outermost_atom_A": 0.87, "most_displaced_atom_of_the_slab": "Zr, by 0.44 Å", "adatom's_Hirshfeld_moment_muB": 0.0, "change_in_the_work_function_eV": -0.02, "adatom's_rough_share_of_the_motion_along_the_path": 0.51, "atoms_around_the_adatom_A": "C 0.00 0.00 0.00; Zr 1.79 0.34 -1.04; Zr -1.79 0.34 -1.04; Zr 0.00 -2.12 -0.63; Zr 0.00 2.70 -0.64; Zr 0.00 1.10 -3.37; Zr 1.63 -1.68 -3.29; Zr -1.63 -1.68 -3.29"}, "other site 1": {"energy_over_the_lowest_site_eV": 0.127, "place": "an hcp hollow (above an atom of the second layer)", "nearest_neighbours_A": "3 Zr at 2.08, 1 Zr at 2.41", "height_over_the_clean_slab's_outermost_atom_A": 0.33, "most_displaced_atom_of_the_slab": "Zr, by 0.33 Å", "adatom's_Hirshfeld_moment_muB": 0.0, "change_in_the_work_function_eV": -0.08, "atoms_around_the_adatom_A": "C 0.00 0.00 0.00; Zr -1.79 -1.04 -0.11; Zr 1.80 -1.03 -0.11; Zr 0.00 2.07 -0.11; Zr 0.00 0.00 -2.41; Zr -3.21 1.86 -0.41; Zr 0.00 -3.71 -0.41; Zr 3.22 1.86 -0.41; Zr -3.15 -0.03 -2.76; Zr 1.60 -2.72 -2.76; Zr -1.55 2.75 -2.76; Zr -1.60 -2.72 -2.76; Zr 1.55 2.74 -2.76; Zr 3.15 -0.03 -2.76"}, "rearranged structure": {"energy_over_the_lowest_site_eV": -1.07, "place": "beneath the surface", "nearest_neighbours_A": "3 Zr at 2.21, 3 Zr at 2.23", "height_over_the_clean_slab's_outermost_atom_A": -1.13, "most_displaced_atom_of_the_slab": "Zr, by 0.17 Å", "adatom's_Hirshfeld_moment_muB": 0.0, "change_in_the_work_function_eV": -0.03, "atoms_around_the_adatom_A": "C 0.00 0.00 0.00; Zr -1.55 0.89 1.30; Zr 0.00 -1.79 1.30; Zr 1.55 0.90 1.30; Zr 1.59 -0.91 -1.28; Zr -1.59 -0.92 -1.28; Zr 0.00 1.83 -1.28; Zr 0.00 -3.67 -1.27; Zr -3.18 1.83 -1.27; Zr 3.18 1.83 -1.27; Zr -3.22 -1.86 1.11; Zr 0.00 3.72 1.11; Zr 3.23 -1.86 1.11"}}, "in_the_other_searches": {"RPBE": {"lowest site": {"place": "an hcp hollow (above an atom of the second layer)", "nearest_neighbours_A": "3 Zr at 2.10, 1 Zr at 2.48", "size_of_the_adatom's_moment_muB": 0.0}, "saddle of the easiest hop": {"place": "a bridge", "nearest_neighbours_A": "2 Zr at 2.12, 1 Zr at 2.27", "size_of_the_adatom's_moment_muB": 0.0}}}, "clean_surface": {"work_function_eV": {"PBEsol": 4.28, "r²SCAN+rVV10": 4.06, "RPBE": 4.03}, "top_layer's_d_band_centre_from_the_Fermi_level_eV": {"PBEsol": {"Zr": 1.35}}, "largest_Hirshfeld_moment_of_an_atom_muB": {"PBEsol": 0.0, "r²SCAN+rVV10": 1.06, "RPBE": 0.62}}, "free_atom": {"moment_muB": {"PBEsol": 2.0, "r²SCAN+rVV10": 2.0, "RPBE": 2.0}}, "notes_on_the_results": {"doubts": ["The search met a structure in which the atom has gone beneath the surface, or displaced or reacted with its atoms, and which is 1.07 eV lower in PBEsol and 0.99 eV lower in RPBE. So any barriers are those of a metastable adatom, and the barrier to that structure, which wasn't calculated, may be lower.", "In PBEsol and RPBE a path between sites that is lower than the hop leads down into a rearranged structure, on the corrected potential. It wasn't counted as a hop, so the atom may well sink or react before it hops, and no rates are given.", "For the lowest site, saddle of the hop, rearranged structure and clean slab, the program warned in RPBE that it couldn't confirm the electronic state as the lowest.", "The clean slab is magnetic in r²SCAN+rVV10 (up to 1.06 μB on an atom) and RPBE (up to 0.62 μB on an atom), but not in PBEsol. That magnetism may be an error of the functional, which its values then carry."]}, "run_times": ["r²SCAN+rVV10 relaxation of a bulk metal in the DFT code (2 atoms): 15 s on 8 vCPUs (AMD EPYC).", "r²SCAN+rVV10 relaxation of a clean slab (64 atoms): 4,417 s on 16 vCPUs (AMD EPYC).", "PBEsol relaxation of a bulk metal in the DFT code (2 atoms): 10 s on 8 vCPUs (AMD EPYC).", "PBEsol relaxation of a clean slab, 2 runs (64 atoms): 70 to 541 s each on 16 vCPUs (AMD EPYC).", "search for sites and paths on the learned potential PET-MAD-S v1.6.0 (65 atoms): 233 s on 8 vCPUs (AMD EPYC).", "PBEsol single points that steer the search in the DFT code, 3 runs (65 atoms): 11 to 17 s each on one H100.", "search for sites and paths on the learned potential PET-MAD-S v1.6.0, corrected to the DFT points so far, 7 runs (65 atoms): 162 to 862 s each on 8 vCPUs (AMD EPYC, Intel Xeon).", "PBEsol points that settle a minimum, and its search for lower states, in the DFT code, 3 runs (65 atoms): 33 to 36 s each on one H100.", "PBEsol points that settle a saddle, and its search for lower states, in the DFT code (65 atoms): 44 s on one H100.", "PBEsol single point of a clean slab, with the search for lower states, in the DFT code (64 atoms): 431 s on 16 vCPUs (AMD EPYC).", "PBEsol states of a free atom in the DFT code (1 atoms): 39 s on 8 vCPUs (AMD EPYC).", "PBEsol single points for the adatom's vibrations in the DFT code, 2 runs (65 atoms): 31 to 33 s each on one H100.", "r²SCAN+rVV10 single point of a clean slab, with the search for lower states, in the DFT code (64 atoms): 990 s on 16 vCPUs (AMD EPYC).", "r²SCAN+rVV10 states of a free atom in the DFT code (1 atoms): 32 s on 8 vCPUs (AMD EPYC).", "r²SCAN+rVV10 points that settle a minimum, and its search for lower states, in the DFT code, 2 runs (65 atoms): 102 to 223 s each on one H100.", "r²SCAN+rVV10 points that settle a saddle, and its search for lower states, in the DFT code (65 atoms): 78 s on one H100.", "RPBE relaxation of a bulk metal in the DFT code (2 atoms): 9 s on 8 vCPUs (AMD EPYC).", "RPBE relaxation of a clean slab, 2 runs (64 atoms): 153 to 916 s each on 16 vCPUs (Intel Xeon).", "RPBE single point of a clean slab, with the search for lower states, in the DFT code (64 atoms): 1,692 s on 16 vCPUs (Intel Xeon).", "RPBE states of a free atom in the DFT code (1 atoms): 84 s on 8 vCPUs (AMD EPYC 9755).", "RPBE points that settle a minimum, and its search for lower states, in the DFT code, 3 runs (65 atoms): 49 to 61 s each on one H100.", "RPBE points that settle a saddle, and its search for lower states, in the DFT code (65 atoms): 66 s on one H100.", "RPBE single points that steer the search in the DFT code, 2 runs (65 atoms): 17 s each on one H100."]}